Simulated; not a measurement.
{"formula": "W3Rh5", "space_group": "Cmmm", "property": "Bader charges", "method": {"name": "r²SCAN, with Bader's analysis of the density", "program": "our DFT code", "known_error": "In our tests on over 100 crystals, our DFT code's and VASP's mean charges of an element differed by 0.01 e in the median, and by about 0.3 e at most, in perchlorates, where our DFT code's match a calculation with all the electrons."}, "notes": ["Sites are numbered by element in the order of the structure's list, and are given only where an element's atoms differ by 0.05 e or more.", "A Bader charge is not an oxidation state: in a salt it's usually smaller, and in an alloy it also counts how the atoms share the space.", "Our own script averages the atoms' charges, and gives any maximum of the density on a bond between two like atoms of a non-metal or metalloid to those atoms.", "Electrons between the atoms, as in an electride, count as an atom's unless the density has a maximum there.", "The values leave out spin–orbit coupling."], "values": {"mean_charges_e": {"W": 0.82, "Rh": -0.49}, "charges_of_unlike_sites_e": {"W1": 0.65, "W2": 0.91, "Rh1": -0.35, "Rh2": -0.52, "Rh3": -0.54}, "mean_basin_volumes_Å3": {"W": 13.7, "Rh": 14.8}}, "structure": {"cell": {"a": 7.72, "b": 7.766, "c": 3.839}, "sites": [["W", "2a", 0, 0, 0], ["W", "4h", 0.2541, 0, 0.5], ["Rh", "2b", 0.5, 0, 0], ["Rh", "4e", 0.25, 0.25, 0], ["Rh", "4j", 0, 0.2464, 0.5]], "relaxed_in": "r²SCAN", "starting_structure": "a calculated one from the Alexandria database"}, "ground_state": {"method": "r²SCAN", "program": "our DFT code", "energy_above_hull_meV_per_atom": 86, "magnetic_order": "none"}, "run_times": {"this_property": ["Our DFT code, r²SCAN single point with Bader charges (8 atoms, 800 k-points): 53 s on 4 vCPUs (Intel Xeon)."]}}